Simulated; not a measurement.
{"series": "Ions by the loss of X from Al(vinyl)X2, in the gas", "what_changes": "the ligand X", "about": "These values are gathered from the members' own records, and the series may have further members that aren't given here. A pair of members is compared in the methods that have both. The methods disagree on it if two put it in opposite orders, each by more than any stated margin, and it's otherwise too close to tell if one is within that margin. Signs are counted likewise. A percentage is null where the mean size is within the margin. Agreement between methods doesn't show that they're right.", "quantities": [{"quantity": "the threshold at 0 K of dissociative attachment, with the electron on what is lost, in eV", "methods_and_checks": ["A threshold is the least energy that an electron has to bring for the parts at rest, with no barrier or resonance calculated, and a negative one means that the step gives out energy. Single points in PySCF, in a triple-zeta basis with diffuse functions (quadruple zeta for CCSD(T)), on ωB97X-D3(BJ) structures, with a shared spin–orbit shift and, unless the value is vertical, zero-point energy. A member may never have been made. Each ion has the lowest form that any start reached. Other isomers weren't searched for, and may lie lower. Thresholds of attachment aren't checked against measurements."], "members": [{"member": "e⁻ + AlH2(vinyl) → AlH(vinyl) + H⁻ (X = H)", "ωB97M-V": 2.93, "PBE0-D3(BJ)": 2.83, "r²SCAN-D4": 2.77, "B2GP-PLYP-D3(BJ)": 3.04, "CCSD(T)": 2.91}, {"member": "e⁻ + AlMe2(vinyl) → AlMe(vinyl) + CH3⁻ (X = Me)", "ωB97M-V": 3.61, "PBE0-D3(BJ)": 3.48, "r²SCAN-D4": 3.41, "B2GP-PLYP-D3(BJ)": 3.52, "CCSD(T)": 3.51}, {"member": "e⁻ + Al(vinyl)Cl2 → Al(vinyl)Cl + Cl⁻ (X = Cl)", "ωB97M-V": 1.62, "PBE0-D3(BJ)": 1.47, "r²SCAN-D4": 1.47, "B2GP-PLYP-D3(BJ)": 1.56, "CCSD(T)": 1.61}], "agreement": {"margin": 0.05, "all methods": {"on_each_member's_sign": {"agree": 3, "disagree": 0}, "on_each_pair's_order": {"agree": 3, "disagree": 0}}, "PBE0-D3(BJ) against ωB97M-V": {"on_each_member's_sign": {"agree": 3, "disagree": 0}, "on_each_pair's_order": {"agree": 3, "disagree": 0}, "mean_difference": -0.127, "mean_absolute_difference_as_percent_of_the_mean_size": 4.7, "mean_absolute_difference_in_changes_between_members_as_percent_of_their_mean_size": 2.5}, "r²SCAN-D4 against ωB97M-V": {"on_each_member's_sign": {"agree": 3, "disagree": 0}, "on_each_pair's_order": {"agree": 3, "disagree": 0}, "mean_difference": -0.17, "mean_absolute_difference_as_percent_of_the_mean_size": 6.2, "mean_absolute_difference_in_changes_between_members_as_percent_of_their_mean_size": 2.5}, "B2GP-PLYP-D3(BJ) against ωB97M-V": {"on_each_member's_sign": {"agree": 3, "disagree": 0}, "on_each_pair's_order": {"agree": 3, "disagree": 0}, "mean_difference": -0.0133, "mean_absolute_difference_as_percent_of_the_mean_size": 3.2, "mean_absolute_difference_in_changes_between_members_as_percent_of_their_mean_size": 10.1}, "CCSD(T) against ωB97M-V": {"on_each_member's_sign": {"agree": 3, "disagree": 0}, "on_each_pair's_order": {"agree": 3, "disagree": 0}, "mean_difference": -0.0433, "mean_absolute_difference_as_percent_of_the_mean_size": 1.6, "mean_absolute_difference_in_changes_between_members_as_percent_of_their_mean_size": 4.5}}}, {"quantity": "the threshold at 0 K of dissociative ionisation, in eV", "methods_and_checks": ["A threshold is the least energy that an electron has to bring for the parts at rest, with no barrier or resonance calculated, and a negative one means that the step gives out energy. Single points in PySCF, in a triple-zeta basis with diffuse functions (quadruple zeta for CCSD(T)), on ωB97X-D3(BJ) structures, with a shared spin–orbit shift and, unless the value is vertical, zero-point energy. A member may never have been made. Each ion has the lowest form that any start reached. Other isomers weren't searched for, and may lie lower. The check that follows covers only the members that are marked as within it. On 16 measured thresholds of dissociative ionisation (of halomethanes, three hydrides and three carbonyls), ωB97M-V is off by a mean of 0.25 eV (2.1%), which passes the limit of 3% that was set beforehand, as do its trends."], "members": [{"member": "e⁻ + AlH2(vinyl) → AlH(vinyl)⁺ + H + 2 e⁻ (X = H)", "ωB97M-V": 10.19, "PBE0-D3(BJ)": 10.13, "r²SCAN-D4": 10.23, "B2GP-PLYP-D3(BJ)": 10.14, "CCSD(T)": 10.29}, {"member": "e⁻ + AlMe2(vinyl) → AlMe(vinyl)⁺ + CH3 + 2 e⁻ (X = Me)", "ωB97M-V": 9.72, "PBE0-D3(BJ)": 9.66, "r²SCAN-D4": 9.6, "B2GP-PLYP-D3(BJ)": 9.63, "CCSD(T)": 9.8}, {"member": "e⁻ + Al(vinyl)Cl2 → Al(vinyl)Cl⁺ + Cl + 2 e⁻ (X = Cl)", "ωB97M-V": 12.05, "PBE0-D3(BJ)": 12.04, "r²SCAN-D4": 12.14, "B2GP-PLYP-D3(BJ)": 12.01, "CCSD(T)": 12.13}], "agreement": {"margin": 0.05, "all methods": {"on_each_member's_sign": {"agree": 3, "disagree": 0}, "on_each_pair's_order": {"agree": 3, "disagree": 0}}, "PBE0-D3(BJ) against ωB97M-V": {"on_each_member's_sign": {"agree": 3, "disagree": 0}, "on_each_pair's_order": {"agree": 3, "disagree": 0}, "mean_difference": -0.0433, "mean_absolute_difference_as_percent_of_the_mean_size": 0.4, "mean_absolute_difference_in_changes_between_members_as_percent_of_their_mean_size": 2.1}, "r²SCAN-D4 against ωB97M-V": {"on_each_member's_sign": {"agree": 3, "disagree": 0}, "on_each_pair's_order": {"agree": 3, "disagree": 0}, "mean_difference": 0.00333, "mean_absolute_difference_as_percent_of_the_mean_size": 0.8, "mean_absolute_difference_in_changes_between_members_as_percent_of_their_mean_size": 9.0}, "B2GP-PLYP-D3(BJ) against ωB97M-V": {"on_each_member's_sign": {"agree": 3, "disagree": 0}, "on_each_pair's_order": {"agree": 3, "disagree": 0}, "mean_difference": -0.06, "mean_absolute_difference_as_percent_of_the_mean_size": 0.6, "mean_absolute_difference_in_changes_between_members_as_percent_of_their_mean_size": 2.1}, "CCSD(T) against ωB97M-V": {"on_each_member's_sign": {"agree": 3, "disagree": 0}, "on_each_pair's_order": {"agree": 3, "disagree": 0}, "mean_difference": 0.0867, "mean_absolute_difference_as_percent_of_the_mean_size": 0.8, "mean_absolute_difference_in_changes_between_members_as_percent_of_their_mean_size": 0.9}}}, {"quantity": "the threshold at 0 K of dissociative attachment, with the electron on what remains, in eV", "methods_and_checks": ["A threshold is the least energy that an electron has to bring for the parts at rest, with no barrier or resonance calculated, and a negative one means that the step gives out energy. Single points in PySCF, in a triple-zeta basis with diffuse functions (quadruple zeta for CCSD(T)), on ωB97X-D3(BJ) structures, with a shared spin–orbit shift and, unless the value is vertical, zero-point energy. A member may never have been made. Each ion has the lowest form that any start reached. Other isomers weren't searched for, and may lie lower. Thresholds of attachment aren't checked against measurements."], "members": [{"member": "e⁻ + AlH2(vinyl) → AlH(vinyl)⁻ + H (X = H)", "ωB97M-V": 2.56, "PBE0-D3(BJ)": 2.43, "r²SCAN-D4": 2.53, "B2GP-PLYP-D3(BJ)": 2.58, "CCSD(T)": 2.5}, {"member": "e⁻ + AlMe2(vinyl) → AlMe(vinyl)⁻ + CH3 (X = Me)", "ωB97M-V": 2.59, "PBE0-D3(BJ)": 2.5, "r²SCAN-D4": 2.43, "B2GP-PLYP-D3(BJ)": 2.54, "CCSD(T)": 2.47}, {"member": "e⁻ + Al(vinyl)Cl2 → Al(vinyl)Cl⁻ + Cl (X = Cl)", "ωB97M-V": 3.45, "PBE0-D3(BJ)": 3.43, "r²SCAN-D4": 3.58, "B2GP-PLYP-D3(BJ)": 3.48, "CCSD(T)": 3.41}], "agreement": {"margin": 0.05, "all methods": {"on_each_member's_sign": {"agree": 3, "disagree": 0}, "on_each_pair's_order": {"agree": 2, "disagree": 1}}, "PBE0-D3(BJ) against ωB97M-V": {"on_each_member's_sign": {"agree": 3, "disagree": 0}, "on_each_pair's_order": {"agree": 2, "disagree": 0, "too_close_to_tell": 1}, "mean_difference": -0.08, "mean_absolute_difference_as_percent_of_the_mean_size": 2.8, "mean_absolute_difference_in_changes_between_members_as_percent_of_their_mean_size": 12.4}, "r²SCAN-D4 against ωB97M-V": {"on_each_member's_sign": {"agree": 3, "disagree": 0}, "on_each_pair's_order": {"agree": 2, "disagree": 0, "too_close_to_tell": 1}, "mean_difference": -0.02, "mean_absolute_difference_as_percent_of_the_mean_size": 3.7, "mean_absolute_difference_in_changes_between_members_as_percent_of_their_mean_size": 32.6}, "B2GP-PLYP-D3(BJ) against ωB97M-V": {"on_each_member's_sign": {"agree": 3, "disagree": 0}, "on_each_pair's_order": {"agree": 2, "disagree": 0, "too_close_to_tell": 1}, "mean_difference": 0.0, "mean_absolute_difference_as_percent_of_the_mean_size": 1.2, "mean_absolute_difference_in_changes_between_members_as_percent_of_their_mean_size": 9.0}, "CCSD(T) against ωB97M-V": {"on_each_member's_sign": {"agree": 3, "disagree": 0}, "on_each_pair's_order": {"agree": 2, "disagree": 0, "too_close_to_tell": 1}, "mean_difference": -0.0733, "mean_absolute_difference_as_percent_of_the_mean_size": 2.6, "mean_absolute_difference_in_changes_between_members_as_percent_of_their_mean_size": 9.0}}}]}